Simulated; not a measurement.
{"formula": "C14H14IN3", "space_group": "P-1", "property": "spin–orbit splittings at the band edges", "method": {"name": "r²SCAN with spin–orbit coupling", "program": "dft", "known_error": "In our tests on 11 semiconductors with no atom heavier than tellurium, r²SCAN's split-off energies were typically 5% under the measured ones (in Carrier and Wei, arXiv:cond-mat/0403409), while its gaps are usually too narrow, and its spin splittings have had only one test against measurement (Sakano et al., arXiv:1205.3005)."}, "notes": ["The bands, and so the gap, were made self-consistent with spin–orbit coupling, with no atom moved.", "The crystal has an inversion, which with time reversal keeps every level twofold, so no band's spins are split.", "Coordinates of k are in the reciprocal axes of the conventional cell.", "The remaining notes are on the crystal's structure and ground state.", "With spin–orbit coupling a gap in r²SCAN+rVV10 is usually too narrow, so it needn't be nearer the real one than the gap without."], "caution": "The crystal's structure or ground state is in some doubt; see the notes after the results.", "structure": {"cell": {"a": 7.519, "b": 9.856, "c": 9.978, "alpha": 65.11, "beta": 73.58, "gamma": 76.7}, "sites": [["C", "2i", 0.0181, 0.4001, 0.2646], ["C", "2i", 0.1365, 0.6999, 0.0044], ["C", "2i", 0.2069, 0.5525, 0.0172], ["C", "2i", 0.2124, 0.8128, 0.8732], ["C", "2i", 0.2335, 0.0781, 0.3185], ["C", "2i", 0.2427, 0.9236, 0.3874], ["C", "2i", 0.2601, 0.1468, 0.1609], ["C", "2i", 0.2669, 0.3077, 0.0775], ["C", "2i", 0.2896, 0.0543, 0.0798], ["C", "2i", 0.2972, 0.9007, 0.155], ["C", "2i", 0.288, 0.6726, 0.3813], ["C", "2i", 0.3446, 0.5167, 0.9028], ["C", "2i", 0.3541, 0.7797, 0.7604], ["C", "2i", 0.422, 0.6326, 0.7729], ["H", "2i", -0.0596, 0.3094, 0.2875], ["H", "2i", 0.0286, 0.7255, 0.0924], ["H", "2i", 0.0789, 0.3761, 0.361], ["H", "2i", 0.0777, 0.4954, 0.7537], ["H", "2i", 0.1639, 0.9305, 0.8556], ["H", "2i", 0.1543, 0.6386, 0.3925], ["H", "2i", 0.2165, 0.1409, 0.3892], ["H", "2i", 0.2306, 0.8648, 0.5081], ["H", "2i", 0.3199, 0.6381, 0.4916], ["H", "2i", 0.3064, 0.1032, 0.9577], ["H", "2i", 0.3261, 0.8231, 0.0983], ["H", "2i", 0.4111, 0.8728, 0.6616], ["H", "2i", 0.4009, 0.6252, 0.3114], ["H", "2i", 0.4697, 0.3897, 0.3164], ["N", "2i", 0.1621, 0.417, 0.1285], ["N", "2i", 0.2752, 0.8373, 0.3065], ["N", "2i", 0.377, 0.3634, 0.9425], ["I", "2i", 0.2437, 0.2335, 0.6306]], "relaxed_in": "r²SCAN+rVV10", "starting_structure": "a measured one from the Crystallography Open Database"}, "values": {"r²SCAN_gap_without_the_coupling_eV": 1.77, "r²SCAN_gap_with_the_coupling_eV": 1.55, "valence_top_at": "near k = (0, 0.33, −0.17)", "conduction_bottom_at": "zone-boundary point k = (0.5, 0.5, 0.5)", "valence_spin_splitting_meV": 0, "valence_spin_splitting_coefficient_α_eV_Å": 0, "conduction_spin_splitting_meV": 0, "conduction_spin_splitting_coefficient_α_eV_Å": 0}, "ground_state": {"method": "r²SCAN+rVV10", "program": "dft", "energy_above_hull_meV_per_atom": 179, "magnetic_order": "none"}, "notes_on_the_results": {"notes": ["Without the coupling, neither edge is a threefold level that lies clear of the other bands, so no split-off energy is given.", "The remaining notes are on the crystal's structure and ground state.", "In our tests on crystals of molecules, so narrow a gap in r²SCAN+rVV10 was typically 25 to 40% narrower than HSE06's, which may itself be too narrow."]}, "run_times": {"this_property": ["r²SCAN single point, 2 runs (64 atoms): 11 s (3×3×3 k-mesh) and 42 s (72 k-points) on 16 vCPUs (Intel Xeon).", "r²SCAN single point with band energies, 3 runs (64 atoms, 3×3×3 k-mesh): from 17 s (bands at 66 k-points) to 34 s (bands at 78 k-points) on 16 vCPUs, summing to 73 s.", "r²SCAN+SOC single point with band energies (64 atoms, 3×3×3 k-mesh, with a search for the band edges over many further k-points): 45 s on 16 vCPUs (Intel Xeon).", "Together these used 46 vCPU-minutes."]}}